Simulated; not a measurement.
{"material": "A free film of tetragonal (P4₂/nmc) Hf0.5Zr0.5O2 with (110) faces, 6 layers of cations thick, at its crystal's own lattice, with 2 × (NH3 taken up) on each face of the cell", "series": ["A free film of tetragonal (P4₂/nmc) Hf0.5Zr0.5O2 with (110) faces, 6 layers of cations thick, at its crystal's own lattice, with both faces ended alike. What changes is the ending.", "A free film of a compound in the phase tetragonal (P4₂/nmc) with (110) faces, 6 layers of cations thick, at its crystal's own lattice, with 2 × (NH3 taken up) on each face of the cell. What changes is the compound.", "A free film of Hf0.5Zr0.5O2 with faces that come from the fluorite cube's {100}, 6 layers of cations thick, at its crystal's own lattice, with 2 × (NH3 taken up) on each face of the cell. What changes is the phase and its face.", "A free film of tetragonal (P4₂/nmc) Hf0.5Zr0.5O2 with (110) faces, 6 layers of cations thick, at its crystal's own lattice, with n × (NH3 taken up) on each face of the cell. What changes is the number n."], "method": "Plane-wave PAW DFT in VASP 6.6.1, with static nuclei and a 600 eV cutoff, on a neutral periodic film of Hf6Zr6O24H12N4 with 14 Å of vacuum and a dipole correction. It was cut from the crystal's r²SCAN+rVV10 structure (indexed on a cell of 3.580, 3.580 and 5.181 Å at 90.0°, 90.0° and 90.0°), with a face of 5.062 × 5.181 Å at 90.0°. Hf and Zr fill alternate planes, which cross the film. Energies are on a 2×2 k-mesh that is shifted off Γ. Levels are on a 2×2 one with Γ, which can miss a band's edge, and so are HSE06's energies, as differences from r²SCAN+rVV10's. One-shot HSE06 is HSE06's energy and levels on r²SCAN+rVV10's orbitals, without self-consistency. There is no vibrational energy, substrate or electrode. The learned potential PET-MAD, with an electrostatic term of ours, relaxed 829 arrangements of a face on 1 cut of the crystal, with the inside held, and then 78 whole films. It also relaxed 17 starts made from the forms that like films take at another thickness or strain, in a smaller cell or in a like compound, or from its own with Hf and Zr exchanged. With steps from PET-MAD, r²SCAN+rVV10 relaxed 6 structures, and this is the lowest that keeps the phase. The others ended +0.09, -0.36, -1.45, -1.69 and -2.32 eV from it. No larger cell was searched, and no other phase unless this film or a like one fell into it. Every atom was free, with no symmetry. The other functionals' values are single points on that structure and on its crystal's. By our own marks, a film keeps its phase if at most a twentieth of its middle layers' bonds break, as few are new, and as vectors they lie within 0.3 Å of the crystal's on average, and keep 40% of the differences between their lengths. A bond that moves by over 1.2 Å counts as broken.", "known_errors": ["r²SCAN+rVV10's adsorption energies of water, with no vibrations, against 10 heats measured on oxides' powders: 39% off on average (our mark is 25%), and 10 are too large in size; the changes between them are 59% off (mark 50%), and 26 of 33 go the right way. This missed our marks.", "r²SCAN+rVV10's adsorption energies of water and ammonia, with no vibrations, against 6 from thermal desorption off single faces of TiO2 and MgO: 24% off on average (our mark is 25%), and 5 are too large in size; the changes between them are 40% off (mark 50%), and 6 of 6 go the right way. This met our marks.", "r²SCAN+rVV10's surface energies with water, against 7 measured on powders: 62% off on average (our mark is 25%), and 0 are too large in size; the changes between them are 92% off (mark 50%), and 13 of 17 go the right way. This missed our marks.", "The crystals' ionisation energies in HSE06, one-shot or self-consistent, against 9 from photoemission on oxides and GaN: 7% off on average (our mark is 10%), and 3 are too large in size; the changes between them are 71% off (mark 50%), and 24 of 27 go the right way. This missed our marks.", "A search with twice the effort, from another seed, found a lower form, by over 0.02 J/m², in 3 of 34 films with an ending or moved ions that keep their phase. The largest gain was 0.09 J/m², or 8% of their mean surface energy.", "The records give the forms so found, but a film with no such start may have missed as much.", "With hydrogen on the faces, the levels depend on which of several nearly tied arrangements is lowest. In 33 of our first 94 watered films with several forms, those within 0.1 eV of each other differed by over 0.5 eV in the vacuum's step, and by up to 1.9 eV, or 30% of an ionisation energy.", "In PBEsol, Quantum ESPRESSO's energies for each area differ from VASP's by 1.1% on average, in 82 of our bare films.", "On average over the 306 of our bare Hf0.5Zr0.5O2 films that had both, one-shot HSE06 differs from self-consistent HSE06 by 0.2% in the energy for each area, +0.05 eV (+0.6%) in the ionisation energy and +0.13 eV (+2.4%) in the gap."], "doubts": ["Some of these results are doubtful; see the notes after them."], "thickness_at_the_crystal's_density_nm": 1.52, "r²SCAN+rVV10_phase": "Of the 48 bonds that its middle has as cut, it has broken 2, and it has made 0 new. As vectors they lie 0.17 Å from the crystal's, and have 103% of the differences between their lengths. The coordination there is 6.6. So it keeps its phase. It is only metastable, as another film that was found lies 2.32 eV a cell (194 meV per cation) lower in r²SCAN+rVV10, at the same lattice. Of the 48 bonds that that one's middle has as cut, it has broken 6, and it has made 0 new. As vectors they lie 0.74 Å from the crystal's, and have 45% of the differences between their lengths. The coordination there is 6.7. So it has left its phase, as it was cut. Of the compound's crystals that we calculated, each turned and strained to fit, the nearest to its middle is monoclinic (P2₁/c), with the atoms a root-mean-square 0.10 Å off, and the next is non-polar orthorhombic (Pbcn), at 0.36 Å.", "energies": {"about": "The film's energy over that of its crystal and the gases, for the area of its two faces, so it's their mean. The cell takes up 4 NH3, as free molecules at 0 K.", "surface_energy_J_per_m2": {"r²SCAN+rVV10": 0.925, "r²SCAN": 0.889, "PBEsol": 0.767, "LDA": 0.558, "one-shot HSE06": 1.008, "HSE06": 1.0, "spread_as_percent_of_the_main_value": 49}, "the_compound's_usual_phase": "monoclinic (P2₁/c)", "the_film's_energy_over_that_phase's_crystal_and_the_gases_meV_per_cation": {"r²SCAN+rVV10": 347.2, "r²SCAN": 356.6, "PBEsol": 315.9, "LDA": 236.9, "one-shot HSE06": 400.8, "HSE06": 397.7}, "its_own_crystal's_part_of_that_meV_per_cation": {"r²SCAN+rVV10": 94.9, "r²SCAN": 114.1, "PBEsol": 106.6, "LDA": 84.7, "one-shot HSE06": 125.9, "HSE06": 124.8}, "coverage": "7.63 × (NH3 taken up) per nm²", "energy_of_the_change_from_the_bare_film_eV": {"for": "each (NH3 taken up)", "r²SCAN+rVV10": -1.038, "r²SCAN": -0.844, "PBEsol": -0.897, "LDA": -1.335, "one-shot HSE06": -0.659, "HSE06": -0.664, "methods_agree_on_the_sign": "yes"}}, "r²SCAN+rVV10_stress": {"about": "The film's stress beyond its crystal's, as the mean of its two faces. It's positive where a face would shrink, and x is along the cell's first axis.", "surface_stress_N_per_m": {"xx": 0.72, "yy": 2.74, "xy": 0.0}}, "levels_eV": {"the_top's_vacuum_over_the_bottom's": {"r²SCAN+rVV10": 0.0, "r²SCAN": 0.0, "PBEsol": 0.0, "LDA": 0.0, "HSE06": 0.0}, "about_the_edges": "Against the vacuum beside each face. The film's own edges are its last filled and first empty levels, wherever in the film they lie. The crystal's edges are those of the bulk, placed by the mean potential at the middle layers' cations, so they leave out surface states and confinement.", "the_film's_own_edges": {"r²SCAN+rVV10": {"top": {"ionisation_energy": 4.27, "electron_affinity": 0.54}, "bottom": {"ionisation_energy": 4.26, "electron_affinity": 0.54}, "gap": 3.72}, "one-shot HSE06": {"top": {"ionisation_energy": 5.02, "electron_affinity": 0.62}, "bottom": {"ionisation_energy": 5.01, "electron_affinity": 0.62}, "gap": 4.39}, "HSE06": {"top": {"ionisation_energy": 4.92, "electron_affinity": 0.63}, "bottom": {"ionisation_energy": 4.92, "electron_affinity": 0.63}, "gap": 4.29}}, "the_crystal's_edges": {"r²SCAN+rVV10": {"top": {"ionisation_energy": 4.6, "electron_affinity": -0.21}, "bottom": {"ionisation_energy": 4.6, "electron_affinity": -0.21}, "gap": 4.81}, "one-shot HSE06": {"top": {"ionisation_energy": 5.31, "electron_affinity": -0.72}, "bottom": {"ionisation_energy": 5.31, "electron_affinity": -0.72}, "gap": 6.03}, "HSE06": {"top": {"ionisation_energy": 5.23, "electron_affinity": -0.71}, "bottom": {"ionisation_energy": 5.23, "electron_affinity": -0.71}, "gap": 5.94}}, "change_in_the_crystal's_ionisation_energy_from_the_bare_film_as_the_faces'_mean": {"r²SCAN+rVV10": -3.57, "one-shot HSE06": -3.56, "HSE06": -3.66, "methods_agree_on_the_sign": "yes"}}, "r²SCAN+rVV10_structure": {"about": "Coordinations are Hoppe's effective ones, with their weighted bond lengths. An anion's charge is Bader's, with its hydrogens'. A face's anions are those down to 1.2 Å under its outer layer of cations.", "space_group_within_0.05_A": "P2_1", "its_cut_leaves_two_like_faces": true, "the_crystal": {"coordination": 6.7, "bond_A": 2.15, "bader_charge_e": 2.68, "anions": ["8 O on 4 cations at 2.22 Å, -1.34 e"]}, "layers_of_cations_from_the_top": {"coordination": [5.9, 6.5, 6.6, 6.5, 6.5, 5.9], "bond_A": [2.133, 2.147, 2.147, 2.146, 2.147, 2.132], "bader_charge_e": [2.62, 2.67, 2.68, 2.68, 2.67, 2.62]}, "spacings_between_them_A": [2.548, 2.565, 2.547, 2.567, 2.549], "their_changes_from_the_crystal's_percent": [0.7, 1.3, 0.6, 1.4, 0.7], "each_face's_anions_and_any_foreign_ones_inside": {"top": ["2 NH3 on 1 cation at 2.40 Å, +0.02 e", "2 O on 2 cations at 2.09 Å, -1.31 e", "2 O on 4 cations at 2.23 Å, -1.34 e"], "bottom": ["2 NH3 on 1 cation at 2.41 Å, +0.02 e", "2 O on 2 cations at 2.09 Å, -1.31 e", "2 O on 4 cations at 2.23 Å, -1.34 e"]}, "cell_A": [[5.062, 0.0, 0.0], [0.0, 5.181, 0.0], [0.0, 0.0, 32.6]], "fractional_positions": {"H": "0.8757 0.0582 0.7848; 0.4070 0.5633 0.7774; 0.8650 0.3587 0.7663; 0.3655 0.8662 0.7606; 0.6140 0.1588 0.7570; 0.1238 0.6479 0.7545; 0.6241 0.3528 0.2457; 0.1139 0.8414 0.2430; 0.8658 0.1343 0.2396; 0.3650 0.6414 0.2339; 0.9073 0.4372 0.2228; 0.3755 0.9416 0.2152", "N": "0.8161 0.1712 0.7612; 0.3250 0.6762 0.7555; 0.8252 0.3244 0.2447; 0.3160 0.8291 0.2389", "O": "0.3194 0.2023 0.7268; 0.8179 0.6936 0.7232; 0.7527 0.2268 0.6656; 0.2531 0.7683 0.6650; 0.2556 0.2757 0.6517; 0.7287 0.7196 0.6459; 0.7222 0.3102 0.5829; 0.2256 0.7180 0.5825; 0.2298 0.2140 0.5765; 0.7004 0.8246 0.5701; 0.2260 0.3144 0.5020; 0.2302 0.7962 0.5007; 0.7294 0.2072 0.4997; 0.7261 0.6893 0.4981; 0.1983 0.1762 0.4301; 0.7277 0.7887 0.4235; 0.7241 0.2845 0.4177; 0.2206 0.6911 0.4172; 0.2277 0.2822 0.3543; 0.7556 0.7250 0.3483; 0.7526 0.2324 0.3351; 0.2526 0.7746 0.3345; 0.3180 0.3070 0.2770; 0.8195 0.7983 0.2732", "Zr": "0.0184 0.0146 0.6985; 0.4898 0.0005 0.6172; 0.9868 0.0105 0.5378; 0.4865 0.9928 0.4625; 0.9889 0.0010 0.3830; 0.5187 0.9858 0.3016", "Hf": "0.5099 0.5112 0.6935; 0.9996 0.4873 0.6185; 0.4797 0.5119 0.5405; 0.9788 0.4904 0.4596; 0.4988 0.5149 0.3816; 0.0098 0.4895 0.3066"}}, "notes_on_the_results": {"doubts": ["The first empty level of the film lies so near the vacuum's that it may be a state of the vacuum.", "Any faces with which it leaves its phase are passed over, so its faces needn't be those that it has at other thicknesses.", "The bare film that its change counts from is only metastable, 0.64 J/m² over one that has left the phase, in r²SCAN+rVV10.", "No barrier towards the lower film was calculated, so this one may only rest on a shoulder on the way there."]}, "run_times": ["a crystal's r²SCAN+rVV10 relaxation in VASP, with steps from PET-MAD, 5 runs (12 to 24 atoms): 246 to 776 s each on 16 vCPUs (AMD EPYC, Intel Xeon).", "a search of the faces with the learned potential PET-MAD, 5 runs (36 to 52 atoms): 218 to 595 s each on 16 vCPUs (AMD EPYC, Intel Xeon).", "a film's r²SCAN+rVV10 relaxation in VASP, with steps from PET-MAD, 10 runs (36 to 52 atoms): 365 to 2,111 s each on 16 vCPUs (AMD EPYC, Intel Xeon).", "relaxations with the learned potential PET-MAD, 8 runs (36 to 52 atoms): 50 to 137 s each on 8 vCPUs (AMD EPYC, Intel Xeon).", "a film's single points in VASP, in r²SCAN+rVV10, r²SCAN, PBEsol and the LDA, with Bader's charges by critic2, 2 runs (36 to 52 atoms): 572 to 823 s each on 16 vCPUs (AMD EPYC, Intel Xeon).", "a film's one-shot HSE06 single point in VASP, after one in r²SCAN+rVV10, 2 runs (36 to 52 atoms): 319 to 690 s each on 16 vCPUs (AMD EPYC, Intel Xeon).", "a film's HSE06 single point in VASP, after one in r²SCAN+rVV10, 2 runs (36 to 52 atoms): 2,719 to 3,234 s each on 32 vCPUs (AMD EPYC, Intel Xeon).", "a crystal's single points in VASP, in r²SCAN+rVV10, r²SCAN, PBEsol and the LDA, with Bader's charges by critic2 (12 atoms): 136 s on 8 vCPUs (Intel Xeon).", "a crystal's one-shot HSE06 single point in VASP, after one in r²SCAN+rVV10, 3 runs (12 atoms): 97 to 210 s each on 8 vCPUs (AMD EPYC).", "a crystal's HSE06 single point in VASP, after one in r²SCAN+rVV10 (12 atoms): 750 s on 16 vCPUs (AMD EPYC).", "a crystal's single points in VASP, in r²SCAN+rVV10, r²SCAN, PBEsol and the LDA, with Bader's charges by critic2, 2 runs (12 atoms): 192 to 322 s each on 16 vCPUs (AMD EPYC).", "a crystal's HSE06 single point in VASP, after one in r²SCAN+rVV10, 2 runs (12 atoms): 929 to 1,123 s each on 32 vCPUs (AMD EPYC).", "a molecule's r²SCAN+rVV10 relaxation in VASP, and its single points in the other functionals (4 atoms): 344 s on 16 vCPUs (Intel Xeon)."]}